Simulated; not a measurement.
{"formula": "Mg3ZrIn4", "space_group": "I4/mmm", "property": "orbital make-up of the electronic states", "method": {"name": "r²SCAN, with Löwdin's projections of the states", "program": "our DFT code", "known_error": "In our tests on 61 crystals, our DFT code and VASP agreed within 0.05 eV on a centre and 1 point on a share nine times in ten, but another choice of orbitals often changes a share by 10 to 60% of itself, and typically moves a centre by 0.1 eV, or by 0.3 for an early metal's d and 0.7 for a metal's p."}, "notes": ["Our DFT code projects the states on free atoms' orbitals, made orthogonal by Löwdin's method, and our own script averages over energy, so counts and shares are approximate.", "A shell's centre is the mean energy of the middle 80% of its filled states, over all its element's atoms, and its marks are the means around their 10% and 90% points. Its count includes its share of the bonds, so a formally empty shell has one too.", "Energies are from the Fermi level, and states are counted down to −17 eV. A shell may have gaps between its marks, so its centre is a mean and needn't be a level. Weight in a distant band can pull a mark far out, and the centre too.", "Densities of states are of both spins, and are converged to about 5%, except beside narrow peaks and in dips. Those at the Fermi level are averaged over about 0.1 eV, so beside a steep edge they take in its tail.", "The rest of the states lies in shells that aren't named, such as most elements' outer s, or in no orbital, as between the atoms. Most metals' empty p shells aren't projected on, so their neighbours' counts and shares take in part of that weight.", "These states are calculated without spin–orbit coupling, which would split In 5p."], "values": {"filled_shells": {"Zr 4d": {"electrons_per_atom": 3.4, "centre_eV": -1.8, "lower_mark_eV": -4.9, "upper_mark_eV": -0.3}, "In 5s": {"electrons_per_atom": 1.3, "centre_eV": -5.84, "lower_mark_eV": -8.6, "upper_mark_eV": -1.9}, "In 5p": {"electrons_per_atom": 2.7, "centre_eV": -3.07, "lower_mark_eV": -6.9, "upper_mark_eV": -0.7}}, "states_at_the_fermi_level_per_eV_per_atom": 0.42, "mean_states_per_eV_per_atom_in_ranges_from_the_fermi_level": {"−1.5 to 0 eV": 0.41, "−0.3 to 0 eV": 0.5, "0 to 0.3 eV": 0.37, "0 to 1.5 eV": 0.52}, "shares_at_the_fermi_level_percent": {"In 5p": 42, "Zr 4d": 34, "In 5s": 9, "the rest": 14}, "states_at_the_fermi_level_per_eV_per_atom_of_its_element": {"Zr 4d": 1.14, "In 5s": 0.078, "In 5p": 0.36}}, "structure": {"cell": {"a": 4.46, "c": 17.71}, "sites": [["Mg", "2a", 0, 0, 0], ["Mg", "4e", 0, 0, 0.2522], ["Zr", "2b", 0, 0, 0.5], ["In", "8g", 0, 0.5, 0.1243]], "relaxed_in": "r²SCAN", "starting_structure": "a calculated one from the Alexandria database"}, "ground_state": {"method": "r²SCAN", "program": "our DFT code", "energy_above_hull_meV_per_atom": 64, "magnetic_order": "none"}, "notes_on_the_results": {"notes": ["Within 1.5 eV of the Fermi level the density of states, per eV and atom and averaged over about 0.1 eV, is highest (0.70) at the upper end of that range. Within 1.5 eV of the Fermi level it is lowest (0.28) at −0.80 eV."]}, "run_times": {"this_property": ["Our DFT code, r²SCAN single point with density of states (8 atoms, 8×8×8 k-mesh, 15×15×15 k-mesh for the density of states): 18 s on 16 vCPUs (AMD EPYC)."]}}